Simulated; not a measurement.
{"formula": "BiFeIrO6", "space_group": "P-31c", "property": "magnetic moments under pressure", "method": {"name": "r²SCAN+U (U = 2.5 eV on Fe), from cells of slightly less and more volume with the shape and atoms relaxed, at 0 K", "program": "dft", "known_error": "In our tests of r²SCAN on three strongly magnetic metals, the net moment's fall with pressure was within 12% of the measured one in two of them, but three times too small in YFe₂, and in 29 crystals whose d ln m/d ln V was 1 or more, another meta-GGA found no magnetic order in half, and typically differed by a factor of two in the rest."}, "notes": ["The values leave out spin–orbit coupling.", "The remaining notes are on the crystal's structure and ground state.", "The magnetic orders were compared without spin–orbit coupling, which is strong on Ir, and can change which is lowest.", "r²SCAN+U can choose the wrong magnetic order, or give one to a crystal that really has none."], "caution": "The crystal's structure or ground state is in some doubt; see the notes after the results.", "structure": {"cell": {"a": 5.345, "c": 8.453}, "sites": [["Bi", "2c", "1/3", "2/3", 0.25], ["Fe", "2b", 0, 0, 0], ["Ir", "2d", "2/3", "1/3", 0.25], ["O", "12i", 0.0318, 0.3501, 0.6242]], "relaxed_in": "r²SCAN+U (U = 2.5 eV on Fe)", "starting_structure": "a calculated one from the Alexandria database"}, "values": {"log_moment_slope_with_log_volume": 0.12, "hydrostatic_bulk_modulus_GPa": 157}, "ground_state": {"method": "r²SCAN+U", "program": "dft", "energy_above_hull_meV_per_atom": 122, "magnetic_order": "ferrimagnetic", "kind_of_order_is_decided_in_this_method": false}, "notes_on_the_results": {"notes": ["With 2% less and more volume (steps of 0.02 in ln V), and the shape and atoms relaxed, in the same magnetic order, the pressure changes by +3.30 and −3.00 GPa, which is a bulk modulus of 157 GPa. Each 1% of volume changes a by 0.18% and c by 0.63%.", "The integral of the spin density's size, which is 0.62 μB per atom, changes by −0.24% when squeezed and by +0.23% when stretched, so d ln m/d ln V is 0.12. The net moment doesn't change.", "The remaining notes are on the crystal's structure and ground state.", "The magnetic order is undecided, since the lowest states are too close to rank with confidence.", "The Ir ions lie on a symmetry axis and, by a rough count from the net moment, may have their d level partly filled. Uniform strains that split it led to no clearly lower state, but no run started from a Jahn–Teller distortion that alternates from ion to ion. So r²SCAN+U could have missed a gap that needs such a distortion, or an order of the orbitals or charges.", "The crystal comes out as a metal with its U, which suits insulators: a U favours moments, and an order of charges or orbitals that would open a gap can be missed.", "Spin–orbit coupling takes the ground state's density of states at the Fermi level from 0.25 to 0.36 per eV per atom."]}, "run_times": {"this_property": ["r²SCAN+U relaxation in a fixed cell, 5 runs (18 atoms, 486 k-points, spin-polarised): from 36 s (2 steps) to 68 s (5 steps) on 16 vCPUs (AMD EPYC), summing to 4.4 min."]}}